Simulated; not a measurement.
{"what": "the Ga 2p XPS line, atom by atom", "series": ["the Ga 2p line in this stack, by the atom's bonds and depth, with typical atoms of the commonest and the most unlike bondings", "the Ga 2p line of Ga in each bonding at an interface, from that of the Al₀.₂₅Ga₀.₇₅N there, by the stack"], "stack": "SiO₂ on the polar faces of Al₀.₂₅Ga₀.₇₅N", "model": "The clean cell has 266 atoms and is 11.5 × 11.5 Å in the plane. It repeats 12 Å of Al₀.₂₅Ga₀.₇₅N and 13 Å of amorphous SiO₂, with no vacuum. In the plane the Al₀.₂₅Ga₀.₇₅N has r²SCAN's lattice constant of GaN (a = 3.184 Å). About a quarter of each plane's cations are Al, at random, but its band edges are an ordered alloy's. The film is one small, fully bonded network of about 2.3 g/cm³, which stands in for the glass. Interface 1 has nine Ga–O and three Al–O bonds to the film. Interface 2 has seven N–Si and four N–Ga bonds to the film, with four Ga atoms in the film beside it. Both faces' bonding was chosen by counting electrons, to fill every bond and to offset the crystal's polarisation. The cell has one threefold Al atom and three threefold O atoms. The cell began with the bonds of a model of SiO₂ on the polar faces of GaN. That is one of 48 networks that were annealed by switching bonds under a model of springs, with six H atoms on chosen sorts of site. The learned potential PET-MAD relaxed the lowest, and r²SCAN chose among eight for a low energy, a clean gap, a small field in the channel and a usual density. The cell was aged until 47 anneals and pushes with PET-MAD proposed nothing that r²SCAN put 0.01 eV lower. r²SCAN then relaxed its atoms and its period. A real interface has many local structures, and this is only one.", "method": "XPS binding energies by ΔSCF in VASP 6.6.1, with plane waves to 420 eV and PAW potentials, in the screened hybrid HSE06, the meta-GGA r²SCAN and the GGA PBEsol, each self-consistent. A binding energy is the total energy with one core electron taken from one atom, less the ground state's, with the atoms held. The valence electrons relax about the hole. The hole is spherical and has no spin, and the other core electrons are frozen, so there are no multiplets, spin–orbit splittings, satellites or widths. The structures were relaxed beforehand in our DFT code's HSE06. The runs have the one k-point (¼, ¼, ¼). The electron leaves the cell, and the hole's periodic images are removed by this study's own solution of Komsa and Pasquarello's model, with the layers' calculated optical permittivities. That leaves a lone hole at its nearest interface, with the thick layer on each side going on for ever, and with any layer of under 8.5 Å between them as it is. No layer has free carriers. The PAW files are Al_GW, Ga_d, H, N, O and Si_GW. VASP's warning from BRMIX comes once, as a charged cell's run starts from neutral atoms' densities, and is harmless there. Where mixing didn't settle, a run went on by direct minimisation, and any error from FEXCP is that first try's.", "known_errors": "Against measurements, this study's HSE06 values (r²SCAN's at metals) were off on average by 0.32 eV (28.4%) in 55 shifts of atoms at interfaces or defects (with the right sign in 50 of the 51 of 0.3 eV or more), 0.33 eV (12.1%) in 16 shifts between layers (with the right sign in 16 of the 16 of 0.3 eV or more) and 0.42 eV (42% of a typical shift of 1 eV) in 38 lines counted from another element's or from a metal's Fermi level. Our marks are 25% with nine right signs in ten for each of the first two groups, and 0.5 eV for the third. By those, the first misses. Without GeO₂'s values, whose miss led us to change Ge's PAW file, the first group was 0.29 eV (26.6%) off, and the first misses. 49 more measured values have no calculated one. A measured peak's assignment to a bonding is itself often inferred, and some were measured on another shell, as Ga's and Ge's 3d. Of the shifts in the first two groups, Ga's 6 were 0.39 eV (55%) off, too small. As a test of the frozen core, HSE06's shifts between gas molecules were set against all-electron ΔSCF in PySCF: Ga 2p was, on average over 2 shifts, 0.08 eV (5%) too large. In r²SCAN, a cell of twice the area moved six shifts in three clean stacks by up to 0.04 eV (4% of a shift of 1 eV), and a 4 × 4 mesh of k-points by up to 0.01. A shift between two layers includes this model's interface dipole. Its error can only be judged from the band offsets, which have the functional's own error too. In our DFT code's HSE06 its barrier for holes from Al₀.₂₅Ga₀.₇₅N into amorphous SiO₂, at its (0001) face, is 2.27 eV (70%) under one laboratory's measurement.", "conventions": "A shift is positive where the binding energy is higher, and counts from a layer's mean line in the clean stack: Ga 2p from that of the Al₀.₂₅Ga₀.₇₅N. A mean line is that of the layer's regular inner atoms, with their mean initial state and the mean screening of up to three of them. A shift's initial-state part is that of the core's Kohn–Sham level in the ground state, and its final-state part is the rest, which comes from how the hole is screened. Each binding energy is calculated as a difference from the same line in a gas. A shift uses no measured value. The valence edge of Al₀.₂₅Ga₀.₇₅N is its bulk's, at the layer's middle in the clean stack, in each functional's own bands, and a crystal's includes spin–orbit coupling. Its distance from this cell's last filled level is our DFT code's, with r²SCAN's for PBEsol. A measurement from the Fermi level is higher by that level's height over the edge. An IAO charge is an atom's charge in our DFT code's intrinsic atomic orbitals, in HSE06, without the hole. Atoms keep their numbers in the clean stack. A depth counts from the plane that divides two layers, which an interface's own atoms can lie on either side of. Interface 1 is the metal face, (0001), of Al₀.₂₅Ga₀.₇₅N under SiO₂. Interface 2 is the N face, (000-1), of Al₀.₂₅Ga₀.₇₅N under SiO₂.", "mean_lines": [{"line": "Ga 2p", "layer": "Al₀.₂₅Ga₀.₇₅N", "inner_atoms": 33, "of_which_a_hole_counts_in_the_mean": 1, "shift_eV": "the zero", "Ga 2p binding energy from the valence edge of Al₀.₂₅Ga₀.₇₅N, less that of gaseous GaCl₃ from the vacuum, eV": {"HSE06": -11.26, "r²SCAN": -10.67, "PBEsol": -10.31}, "standard_deviation_of_their_initial_state_shifts_in_PBEsol_eV": 0.1, "slope_of_the_layer's_initial_state_shifts_along_z_in_PBEsol_eV_per_nm": -0.15, "part of the line that is screening by the other layers, in the continuum model, eV": 0.05}], "atoms_with_a_hole": [{"atom": "Ga86", "place": "5.8 Å into the Al₀.₂₅Ga₀.₇₅N from interface 1", "bonds_angstrom": {"N68": 1.95, "N101": 1.952, "N73": 1.954, "N70": 1.956}, "iao_charge": 0.85, "Ga 2p shift, eV": {"HSE06": 0.0, "r²SCAN": -0.01, "PBEsol": -0.01}, "parts_of_PBEsol's_shift_eV": {"initial_state": -0.01, "final_state": 0.0}}, {"atom": "Ga138", "place": "0.7 Å into the Al₀.₂₅Ga₀.₇₅N from interface 1", "bonds_angstrom": {"H156": 1.528, "N122": 1.967, "N124": 1.977, "N125": 1.991}, "iao_charge": 0.67, "Ga 2p shift, eV": {"HSE06": -0.43, "r²SCAN": -0.4, "PBEsol": -0.39}, "parts_of_PBEsol's_shift_eV": {"initial_state": -0.46, "final_state": 0.07}}, {"atom": "Ga143", "place": "0.5 Å into the Al₀.₂₅Ga₀.₇₅N from interface 1", "bonds_angstrom": {"O229": 1.835, "N128": 1.985, "N125": 1.997, "N131": 2.008}, "iao_charge": 0.95, "Ga 2p shift, eV": {"HSE06": 0.26, "r²SCAN": 0.23, "PBEsol": 0.21}, "parts_of_PBEsol's_shift_eV": {"initial_state": -0.16, "final_state": 0.37}}, {"atom": "Ga161", "place": "1.2 Å into the amorphous SiO₂ from interface 2", "bonds_angstrom": {"O163": 1.801, "O162": 1.818, "O164": 1.83, "N3": 1.978}, "iao_charge": 1.14, "Ga 2p shift, eV": {"HSE06": 0.27, "r²SCAN": 0.25, "PBEsol": 0.26}, "parts_of_PBEsol's_shift_eV": {"initial_state": -0.6, "final_state": 0.86}}, {"atom": "Ga18", "place": "1.4 Å into the Al₀.₂₅Ga₀.₇₅N from interface 2", "bonds_angstrom": {"N4": 1.916, "N33": 1.933, "N2": 1.934, "N5": 1.947}, "iao_charge": 0.89, "Ga 2p shift, eV": {"HSE06": 0.32, "r²SCAN": 0.32, "PBEsol": 0.31}, "parts_of_PBEsol's_shift_eV": {"initial_state": 0.15, "final_state": 0.16}}], "agreement_of_the_functionals_on_those_shifts": {"margin": 0.1, "all methods": {"on_each_atom's_sign": {"agree": 4, "disagree": 0, "too_close_to_tell": 1}, "on_each_pair's_order": {"agree": 7, "disagree": 0, "too_close_to_tell": 3}}, "r²SCAN against HSE06": {"on_each_atom's_sign": {"agree": 4, "disagree": 0, "too_close_to_tell": 1}, "on_each_pair's_order": {"agree": 7, "disagree": 0, "too_close_to_tell": 3}, "mean_difference": -0.006, "mean_absolute_difference_as_percent_of_the_mean_size": 7.0, "mean_absolute_difference_in_changes_between_atoms_as_percent_of_their_mean_size": 7.9}, "PBEsol against HSE06": {"on_each_atom's_sign": {"agree": 4, "disagree": 0, "too_close_to_tell": 1}, "on_each_pair's_order": {"agree": 7, "disagree": 0, "too_close_to_tell": 3}, "mean_difference": -0.008, "mean_absolute_difference_as_percent_of_the_mean_size": 9.4, "mean_absolute_difference_in_changes_between_atoms_as_percent_of_their_mean_size": 10.2}}, "PBEsol's initial-state shifts of all the Ga atoms, with no hole": [{"layer": "Al₀.₂₅Ga₀.₇₅N", "bonded_to": "three N and one H", "atoms": 2, "mean_eV": -0.43, "range_eV": [-0.46, -0.4]}, {"layer": "Al₀.₂₅Ga₀.₇₅N", "bonded_to": "four N", "atoms": 44, "mean_eV": 0.04, "range_eV": [-0.27, 0.48]}, {"layer": "Al₀.₂₅Ga₀.₇₅N", "bonded_to": "three N and one O", "atoms": 9, "mean_eV": -0.08, "range_eV": [-0.6, 0.66]}, {"layer": "amorphous SiO₂", "bonded_to": "three O and one N", "atoms": 4, "mean_eV": -0.63, "range_eV": [-0.85, -0.29]}], "median minutes for one hole on 32 CPUs, with each functional starting from the last one's orbitals": {"PBEsol": 5.2, "r²SCAN": 5.6, "HSE06": 43.8}, "run_times": ["single points of the ground state in VASP, in PBEsol, then r²SCAN, then HSE06 (266 atoms): 3,289 s on 32 vCPUs (AMD EPYC).", "single points with a core hole in VASP, in PBEsol, then r²SCAN, then HSE06, 5 runs (266 atoms): 2,367 to 4,310 s each on 32 vCPUs (AMD EPYC, Intel Xeon)."]}